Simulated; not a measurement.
{"subject": "Diffusion of C along the coincidence interface of Ru(0001) with TiN(001)", "series": ["Solutes and the host's own atoms diffusing along the coincidence interface of Ru(0001) with TiN(001), in which the moving element changes", "Diffusion of C along interfaces of Ru (hcp), in which the liner or cap changes"], "method": "Plane-wave PAW r²SCAN, at a cutoff of 510 eV, with no spin–orbit coupling, zero-point energy, tunnelling or entropy. The periodic cell has 184 sites and one defect, 9.8 Å from its images. Its size is fixed, as are the atoms at its second interface, 12.9 Å away through the Ru and 8.6 Å on the other side. The perfect crystal's cell has 96 sites, and meshes that are about as dense. A learned potential proposed the defect's forms and the hops between them, some of several atoms at once, from 4.5 Å into the Ru, where heights are negative, to 1.0 Å beyond the interface. The guest wasn't tried on the sites of the TiN or inside that, where it may lie lower. An optimiser of ours then relaxed on r²SCAN's forces the forms that might be lowest, and the forms and saddles of the lowest routes, aiming at 0.03 eV/Å, on 4 k-points and with a Gaussian smearing of 0.25 eV. Those runs had no spin. For some lesser hop it found only a path that stays under the route's top, and no saddle. Hops in which atoms pass from site to site in a ring round the cell were left out. Each relaxed hop was traced from end to end, in steps that move no atom by more than about 1 Å, so a short one may have no points but its ends and its top. No frequencies were calculated. Each energy is a single point on 26 k-points, with a search for lower electronic states, extrapolated from a smearing of 0.15 eV. There the program solves a few k-points and interpolates to the rest, and the search's trials take a coarser mesh. The other methods are such single points on r²SCAN's deciding structures, on 26 k-points, scaled to their own volume of Ru: PBEsol (480 eV, lengths × 0.9954) and RPBE (480 eV, lengths × 1.0116). Lengths, charges and moments are r²SCAN's. A route is a chain of hops that carries C on without end, at least partly along the named direction, and its migration barrier is its highest point over that defect's lowest form. Each activation energy counts from the lowest state in its own cell, so where the interface binds the mover it can have a higher one than the crystal and still carry more. An activation energy adds the cost of forming that defect from the lowest state of C in the same cell, with the host's atoms taken from or given to the perfect crystal. C was made to travel only as an interstitial.", "known_errors": "In random cases without a gap, a second search, twice as hard and on another potential, changed the easiest direction's value by 0.03 eV on average (2% of the mean value), and by over 0.1 eV in 4 of 32, and the other direction's by 0.02 eV on average (1% of the mean value), and by over 0.1 eV in 3 of 32. In tests, mostly of metals' grain boundaries, a new search in a cell of about twice the area changed the easiest direction's value by 0.15 eV on average (8% of the mean value), and by over 0.1 eV in 7 of 12, and the other direction's by 0.13 eV on average (6% of the mean value), and by over 0.1 eV in 3 of 11. One ordered boundary or interface at 0 K isn't a real one, which is more disordered and has many routes.", "lab_check": "This sort missed its lab check, of activation energies along wires' interfaces. Differences between liners or caps were off by 0.39 eV, or 128% of their measured size. Real liners and caps are often amorphous, and ours are crystals.", "clean_interface": {"method": "r²SCAN", "surface_cells_of_wire_and_partner": [16, 11], "angle_between_their_shortest_lattice_vectors_deg": 4.3, "wire_strain_percent": 0, "partner_principal_strains_percent": [3.1, -0.2], "wire_thickness_A": 12.9, "partner_thickness_A": 8.6, "wire_atoms_in_a_full_layer": 16, "wire_atoms_added_at_the_interface": 0, "wires_outer_layers": [{"atoms": 16, "spacing_from_the_partners_first_layer_A": 2.24}], "pairs_across_the_interface": {"Ru-N": {"shortest_A": 2.16, "within_2.6_A": {"pairs_per_nm2": 9.9, "mean_A": 2.26}}, "Ru-Ti": {"shortest_A": 2.44, "within_3.67_A": {"pairs_per_nm2": 48.4, "mean_A": 3.01}}}, "work_of_separation_J_m2": 2.11, "work_of_parting_one_layer_within_the_wire_J_m2": 4.99, "found_by": "learned potentials' searches over translations and the number of the wire's atoms, with the lowest forms relaxed in r²SCAN. The orientation and termination were chosen, and the interface was kept sharp."}, "in_the_perfect_crystal": [{"defect": "C on a site", "searched": {"PET-MAD": {"starts": 5, "forms": 1}, "r²SCAN": {"forms": 1}}, "forms": [{"form": "A", "C": {"neighbours_A": {"Ru": [1.97, 1.97, 1.98, 1.98, 2.21]}, "next_atom_beyond_those_A": 3.15, "Voronoi_volume_A3": 11.5, "from_the_nearest_Ru_site_A": 1.59, "Bader_charge_e": -0.76}, "over_the_lowest_form_eV": {"r²SCAN": 0.0}}], "lowest_form_over_the_lowest_state_of_C_here_eV": {"r²SCAN": 1.9, "PBEsol": 2.12, "RPBE": 1.84}}, {"defect": "C as an interstitial", "searched": {"PET-MAD": {"starts": 23, "forms": 2, "paths": 15}, "r²SCAN": {"forms": 1, "paths": 1, "further_tops_looked_at": 1}}, "forms": [{"form": "A", "C": {"neighbours_A": {"Ru": [2.0, 2.0, 2.0, 2.0, 2.0, 2.0]}, "next_atom_beyond_those_A": 3.34, "Voronoi_volume_A3": 8.0, "Bader_charge_e": -0.9}, "over_the_lowest_form_eV": {"r²SCAN": 0.0}}], "lowest_form_over_the_lowest_state_of_C_here_eV": {"r²SCAN": 0.0, "PBEsol": 0.0, "RPBE": 0.0}, "main_hops": [{"hop": 1, "between_forms": ["A", "A"], "atoms_that_move_A": [["C", 2.13]], "C_at_the_top": {"neighbours_A": {"Ru": [1.83, 1.83, 1.83]}, "next_atom_beyond_those_A": 2.65, "Voronoi_volume_A3": 9.3, "Bader_charge_e": -0.63}, "top_over_its_two_ends_eV": {"r²SCAN": [1.46, 1.46]}, "top_over_the_lowest_form_eV": {"r²SCAN": 1.46}}], "lowest_route_in_any_direction": {"hops_in_a_repeat": 2, "repeat_A": 4.26, "highest_hop": 1, "migration_barrier_eV": {"r²SCAN": 1.46, "PBEsol": 1.58, "RPBE": 1.39}}}], "at_the_interface": [{"defect": "C on a site", "searched": {"PET-MAD": {"starts": 48, "forms": 33}, "r²SCAN": {"forms": 3}}, "forms": [{"form": "A", "C": {"height_A": -1.56, "neighbours_A": {"Ru": [2.1, 2.11, 2.13, 2.18], "Ti": [2.12]}, "next_atom_beyond_those_A": 2.76, "Voronoi_volume_A3": 10.9, "from_the_nearest_Ru_site_A": 0.83, "Bader_charge_e": -0.99}, "over_the_lowest_form_eV": {"r²SCAN": 0.0}}, {"form": "B", "C": {"height_A": -1.58, "neighbours_A": {"Ru": [2.11, 2.12, 2.14, 2.15], "Ti": [2.11]}, "next_atom_beyond_those_A": 2.82, "Voronoi_volume_A3": 11.0, "from_the_nearest_Ru_site_A": 0.74, "Bader_charge_e": -0.98}, "over_the_lowest_form_eV": {"r²SCAN": 0.06}}, {"form": "C", "C": {"height_A": -1.62, "neighbours_A": {"Ru": [2.12, 2.15, 2.16, 2.23], "Ti": [2.13]}, "next_atom_beyond_those_A": 2.64, "Voronoi_volume_A3": 10.9, "from_the_nearest_Ru_site_A": 0.56, "Bader_charge_e": -0.98}, "over_the_lowest_form_eV": {"r²SCAN": 0.08}}], "lowest_form_over_the_lowest_state_of_C_here_eV": {"r²SCAN": 0.6, "PBEsol": 0.72, "RPBE": 0.7}}, {"defect": "C as an interstitial", "searched": {"PET-MAD": {"starts": 224, "forms": 64, "paths": 1073}, "r²SCAN": {"forms": 22, "paths": 16, "further_tops_looked_at": 8}}, "forms": [{"form": "A", "C": {"height_A": -0.06, "neighbours_A": {"N": [1.36]}, "next_atom_beyond_those_A": 1.97, "Voronoi_volume_A3": 8.4, "Bader_charge_e": -0.13}, "over_the_lowest_form_eV": {"r²SCAN": 0.0}}, {"form": "B", "C": {"height_A": -1.92, "neighbours_A": {"Ru": [1.98, 2.0, 2.0, 2.02, 2.09, 2.1]}, "next_atom_beyond_those_A": 3.24, "Voronoi_volume_A3": 8.4, "Bader_charge_e": -0.9}, "over_the_lowest_form_eV": {"r²SCAN": 0.13}}, {"form": "C", "C": {"height_A": -1.9, "neighbours_A": {"Ru": [1.98, 2.0, 2.02, 2.03, 2.07, 2.14]}, "next_atom_beyond_those_A": 3.17, "Voronoi_volume_A3": 8.5, "Bader_charge_e": -0.89}, "over_the_lowest_form_eV": {"r²SCAN": 0.14}}, {"form": "D", "C": {"height_A": -1.94, "neighbours_A": {"Ru": [1.99, 1.99, 2.0, 2.01, 2.07, 2.14]}, "next_atom_beyond_those_A": 3.24, "Voronoi_volume_A3": 8.4, "Bader_charge_e": -0.89}, "over_the_lowest_form_eV": {"r²SCAN": 0.15}}, {"form": "E", "C": {"height_A": -1.93, "neighbours_A": {"Ru": [1.98, 2.0, 2.0, 2.01, 2.08, 2.11]}, "next_atom_beyond_those_A": 3.26, "Voronoi_volume_A3": 8.4, "Bader_charge_e": -0.9}, "over_the_lowest_form_eV": {"r²SCAN": 0.2}}, {"form": "F", "C": {"height_A": -1.92, "neighbours_A": {"Ru": [1.98, 2.0, 2.01, 2.05, 2.08, 2.12]}, "next_atom_beyond_those_A": 3.15, "Voronoi_volume_A3": 8.5, "Bader_charge_e": -0.9}, "over_the_lowest_form_eV": {"r²SCAN": 0.28}}, {"form": "G", "C": {"height_A": -1.91, "neighbours_A": {"Ru": [1.98, 1.99, 2.02, 2.06, 2.06, 2.13]}, "next_atom_beyond_those_A": 3.12, "Voronoi_volume_A3": 8.5, "Bader_charge_e": -0.89}, "over_the_lowest_form_eV": {"r²SCAN": 0.32}}, {"form": "H", "C": {"height_A": -1.92, "neighbours_A": {"Ru": [1.98, 1.99, 1.99, 2.04, 2.12, 2.13]}, "next_atom_beyond_those_A": 3.09, "Voronoi_volume_A3": 8.5, "Bader_charge_e": -0.89}, "over_the_lowest_form_eV": {"r²SCAN": 0.34}}], "lowest_form_over_the_lowest_state_of_C_here_eV": {"r²SCAN": 0.0, "PBEsol": 0.0, "RPBE": 0.0}, "main_hops": [{"hop": 1, "between_forms": ["C", "F"], "atoms_that_move_A": [["C", 2.7]], "C_at_the_top": {"height_A": -1.71, "neighbours_A": {"Ru": [1.84, 1.85, 1.92, 2.16]}, "next_atom_beyond_those_A": 2.57, "Voronoi_volume_A3": 9.7, "Bader_charge_e": -0.7}, "top_over_its_two_ends_eV": {"r²SCAN": [1.33, 1.19]}, "top_over_the_lowest_form_eV": {"r²SCAN": 1.47}}, {"hop": 2, "between_forms": ["H", "B"], "atoms_that_move_A": [["C", 2.8]], "C_at_the_top": {"height_A": -1.76, "neighbours_A": {"Ru": [1.85, 1.85, 1.92]}, "next_atom_beyond_those_A": 2.33, "Voronoi_volume_A3": 9.7, "Bader_charge_e": -0.71}, "top_over_its_two_ends_eV": {"r²SCAN": [1.19, 1.4]}, "top_over_the_lowest_form_eV": {"r²SCAN": 1.53}}, {"hop": 3, "between_forms": ["E", "D"], "atoms_that_move_A": [["C", 2.74]], "C_at_the_top": {"height_A": -1.45, "neighbours_A": {"Ru": [1.84, 1.85, 1.98]}, "next_atom_beyond_those_A": 2.37, "Voronoi_volume_A3": 9.7, "Bader_charge_e": -0.78}, "top_over_its_two_ends_eV": {"r²SCAN": [1.38, 1.43]}, "top_over_the_lowest_form_eV": {"r²SCAN": 1.58}}, {"hop": 4, "between_forms": ["G", "F"], "atoms_that_move_A": [["C", 2.77]], "C_at_the_top": {"height_A": -1.55, "neighbours_A": {"Ru": [1.85, 1.87, 1.95, 2.15]}, "next_atom_beyond_those_A": 2.53, "Voronoi_volume_A3": 9.7, "Bader_charge_e": -0.74}, "top_over_its_two_ends_eV": {"r²SCAN": [1.29, 1.33]}, "top_over_the_lowest_form_eV": {"r²SCAN": 1.61}}], "lowest_route_along_[2-1-10]": {"hops_in_a_repeat": 10, "repeat_A": {"[2-1-10]": 2.7, "[01-10]": 9.37}, "highest_hop": 4, "migration_barrier_eV": {"r²SCAN": 1.61, "PBEsol": 1.81, "RPBE": 1.51}}, "lowest_route_along_[01-10]": {"hops_in_a_repeat": 10, "repeat_A": {"[2-1-10]": 2.7, "[01-10]": 9.37}, "highest_hop": 4, "migration_barrier_eV": {"r²SCAN": 1.61, "PBEsol": 1.81, "RPBE": 1.51}}}], "result": {"in the perfect crystal": {"carried_in_r²SCAN_by": "C as an interstitial", "activation_energy_eV": {"r²SCAN": 1.46, "PBEsol": 1.58, "RPBE": 1.39}}, "along [2-1-10]": {"carried_in_r²SCAN_by": "C as an interstitial", "activation_energy_eV": {"r²SCAN": 1.61, "PBEsol": 1.81, "RPBE": 1.51}}, "along [01-10]": {"carried_in_r²SCAN_by": "C as an interstitial", "activation_energy_eV": {"r²SCAN": 1.61, "PBEsol": 1.81, "RPBE": 1.51}}, "segregation_energy_eV_negative_if_bound": {"r²SCAN": -1.04, "PBEsol": -1.09, "RPBE": -1.0}, "easiest_top_over_the_lowest_state_in_the_perfect_crystal_eV": {"r²SCAN": 0.56, "PBEsol": 0.71, "RPBE": 0.51}, "easiest_direction_less_the_perfect_crystal_eV": {"r²SCAN": 0.15, "PBEsol": 0.23, "RPBE": 0.11}, "agreement": "The methods agree on the sign. In r²SCAN, PBEsol and RPBE the activation energy is higher along the interface. They span 0.12 eV, or 52% of the largest.", "with_the_segregation_energy_counted": {"about": "That difference plus the segregation energy is the change in the activation energy of the flux of C, while it's dilute and in equilibrium with the perfect crystal. A strongly bound one soon fills its sites, and then gains less.", "easiest_direction_less_the_perfect_crystal_eV": {"r²SCAN": -0.89, "PBEsol": -0.87, "RPBE": -0.89}, "agreement": "The methods agree on the sign. In r²SCAN, PBEsol and RPBE that flux has a lower activation energy along the interface. They span 0.02 eV, or 2% of the largest."}, "log10_rates": {"about": "The common logarithm of (kT/h) exp(−E/kT), per second, with that activation energy as E. The prefactor is assumed, and entropies and correlation are left out, so it may be off by a few powers of ten.", "at_100_C": {"easiest direction": {"r²SCAN": -8.9, "PBEsol": -11.6, "RPBE": -7.5, "spread": 4.1}, "perfect crystal": {"r²SCAN": -6.8, "PBEsol": -8.4, "RPBE": -5.9, "spread": 2.5}}, "at_400_C": {"easiest direction": {"r²SCAN": 1.1, "PBEsol": -0.4, "RPBE": 1.8, "spread": 2.2}, "perfect crystal": {"r²SCAN": 2.2, "PBEsol": 1.3, "RPBE": 2.7, "spread": 1.4}}}}, "structures": {"of": "C as an interstitial, at the interface, relaxed in r²SCAN", "cell_A": [[-2.7043, 9.368, 0.0], [-10.8172, 0.0, 0.0], [-0.429, -0.5017, 21.4518]], "interface_at_z_A": 10.73, "symbols": "Ru Ru Ru Ru Ru Ru Ru Ru Ru Ru Ru Ru Ru Ru Ru Ru Ti N Ti N Ti N Ti N Ti N Ti N Ti N Ti N Ti N Ti N Ti N Ru Ru Ru Ru Ru Ru Ru Ru Ru Ru Ru Ru Ru Ru Ru Ru Ru Ru Ru Ru Ru Ru Ru Ru Ru Ru Ru Ru Ru Ru Ru Ru Ru Ru Ru Ru Ru Ru Ru Ru Ru Ru Ru Ru Ru Ru Ru Ru Ru Ru Ru Ru Ru Ru Ru Ru Ru Ru Ru Ru Ru Ru Ru Ru Ru Ru Ru Ru Ru Ru Ru Ru Ru Ru Ru Ru Ru Ru Ru Ru Ti N Ti N Ti N Ti N Ti N Ti N Ti N Ti N Ti N Ti N Ti N Ti N Ti N Ti N Ti N Ti N Ti N Ti N Ti N Ti N Ti N Ti N Ti N Ti N Ti N Ti N Ti N Ti N Ti N Ti N Ti N Ti N Ti N C", "lowest_form_A": [[4.21, -9.48, 20.6], [2.86, -7.13, 20.67], [1.54, -4.8, 20.66], [0.24, -2.45, 20.57], [6.92, -9.58, 20.25], [5.55, -7.2, 20.24], [4.14, -4.85, 20.28], [2.8, -2.48, 20.44], [9.62, -9.33, 20.28], [8.22, -7.12, 20.42], [6.9, -4.86, 20.42], [5.57, -2.59, 20.28], [12.5, -9.46, 20.39], [11.12, -7.08, 20.3], [9.69, -4.71, 20.25], [8.29, -2.31, 20.24], [7.96, -3.87, 18.14], [10.02, -4.31, 18.15], [10.36, -2.06, 18.19], [1.72, -2.54, 18.2], [9.64, -6.42, 18.14], [11.72, -6.84, 18.18], [1.25, -4.62, 18.24], [3.47, -5.07, 18.18], [3.83, -2.99, 18.15], [5.86, -3.33, 18.13], [11.35, -8.9, 18.15], [2.63, -9.38, 18.21], [3.11, -7.28, 18.24], [5.17, -7.6, 18.15], [5.55, -5.48, 18.12], [7.59, -5.95, 18.1], [2.13, -0.48, 18.2], [4.16, -0.77, 18.13], [7.23, -8.03, 18.11], [9.32, -8.57, 18.14], [6.25, -1.27, 18.12], [8.32, -1.77, 18.13], [3.32, -8.17, 1.2], [1.94, -5.84, 1.2], [11.41, -3.49, 1.14], [10.07, -1.15, 1.05], [6.06, -8.18, 1.06], [4.7, -5.82, 1.11], [3.35, -3.48, 1.14], [1.98, -1.14, 1.18], [8.74, -8.18, 0.98], [7.37, -5.86, 1.04], [6.03, -3.52, 1.01], [4.69, -1.18, 1.0], [11.45, -8.18, 1.01], [10.09, -5.82, 1.02], [8.73, -3.46, 1.0], [7.38, -1.12, 0.95], [4.69, -8.93, 3.24], [3.34, -6.59, 3.26], [1.98, -4.25, 3.25], [0.62, -1.91, 3.24], [7.4, -8.95, 3.16], [6.04, -6.61, 3.18], [4.69, -4.26, 3.19], [3.34, -1.91, 3.21], [10.1, -8.94, 3.16], [8.75, -6.6, 3.16], [7.4, -4.25, 3.17], [6.05, -1.91, 3.14], [12.78, -8.95, 3.21], [11.42, -6.62, 3.2], [10.07, -4.27, 3.17], [8.73, -1.92, 3.16], [3.33, -8.15, 5.38], [1.98, -5.81, 5.36], [11.45, -3.46, 5.35], [10.11, -1.11, 5.35], [6.03, -8.14, 5.33], [4.68, -5.8, 5.36], [3.34, -3.46, 5.35], [1.98, -1.11, 5.37], [8.76, -8.14, 5.26], [7.39, -5.8, 5.29], [6.04, -3.47, 5.28], [4.68, -1.12, 5.28], [11.48, -8.14, 5.36], [10.12, -5.8, 5.34], [8.77, -3.46, 5.3], [7.42, -1.11, 5.28], [4.69, -8.89, 7.55], [3.35, -6.55, 7.54], [2.0, -4.22, 7.51], [0.65, -1.88, 7.53], [7.4, -8.9, 7.34], [6.03, -6.58, 7.41], [4.68, -4.23, 7.46], [3.31, -1.9, 7.45], [10.11, -8.88, 7.41], [8.77, -6.56, 7.37], [7.42, -4.21, 7.37], [6.07, -1.87, 7.3], [12.82, -8.94, 7.55], [11.46, -6.6, 7.52], [10.1, -4.25, 7.48], [8.78, -1.92, 7.43], [3.37, -8.0, 9.71], [2.02, -5.72, 9.57], [11.5, -3.44, 9.55], [10.13, -1.23, 9.66], [6.17, -8.09, 9.57], [4.8, -5.72, 9.7], [3.37, -3.41, 9.76], [2.02, -1.0, 9.75], [8.73, -8.1, 9.41], [7.4, -5.76, 9.35], [6.08, -3.37, 9.39], [4.7, -1.05, 9.37], [11.48, -8.23, 9.7], [10.08, -5.87, 9.72], [8.68, -3.52, 9.68], [7.46, -1.07, 9.43], [1.66, -2.63, 11.89], [3.74, -3.08, 11.87], [4.02, -0.79, 11.81], [6.17, -1.38, 11.98], [3.33, -5.18, 11.89], [5.43, -5.62, 11.85], [5.78, -3.64, 11.88], [8.0, -3.82, 11.82], [8.4, -1.75, 11.82], [10.4, -2.09, 11.86], [5.07, -7.66, 11.88], [7.17, -8.14, 11.81], [7.65, -6.08, 11.77], [9.71, -6.36, 11.85], [10.08, -4.25, 11.86], [1.32, -4.71, 11.94], [9.4, -8.49, 11.79], [11.4, -8.89, 11.86], [11.77, -6.77, 11.88], [3.04, -7.32, 11.88], [2.64, -9.36, 11.88], [2.03, -0.52, 11.88], [3.76, -3.01, 13.96], [5.86, -3.46, 13.94], [6.22, -1.32, 13.95], [8.32, -1.72, 13.94], [5.49, -5.58, 13.98], [7.58, -5.98, 13.9], [7.96, -3.87, 13.92], [10.04, -4.26, 13.96], [10.4, -2.11, 13.98], [1.67, -2.57, 13.97], [7.22, -8.11, 13.94], [9.3, -8.53, 13.92], [9.68, -6.4, 13.96], [11.76, -6.82, 13.98], [1.31, -4.69, 14.01], [3.39, -5.14, 13.99], [11.38, -8.94, 13.96], [2.66, -9.38, 13.97], [3.02, -7.28, 14.0], [5.12, -7.7, 13.96], [2.04, -0.47, 13.99], [4.12, -0.87, 13.94], [5.87, -3.4, 16.02], [7.95, -3.84, 16.04], [8.33, -1.73, 16.05], [10.42, -2.13, 16.09], [7.6, -5.97, 16.01], [9.68, -6.4, 16.06], [10.04, -4.27, 16.07], [1.32, -4.69, 16.12], [1.68, -2.57, 16.08], [3.77, -2.98, 16.07], [9.31, -8.54, 16.03], [11.4, -8.95, 16.07], [11.77, -6.8, 16.1], [3.03, -7.24, 16.11], [3.39, -5.13, 16.1], [5.5, -5.53, 16.05], [2.67, -9.36, 16.08], [2.05, -0.43, 16.09], [5.13, -7.65, 16.06], [7.22, -8.09, 16.04], [4.14, -0.82, 16.05], [6.23, -1.28, 16.04], [6.07, -1.69, 10.66]], "top_of_the_easiest_route_A": [[4.21, -9.48, 20.6], [2.86, -7.13, 20.67], [1.54, -4.8, 20.66], [0.24, -2.45, 20.57], [6.92, -9.58, 20.25], [5.55, -7.2, 20.24], [4.14, -4.85, 20.28], [2.8, -2.48, 20.44], [9.62, -9.33, 20.28], [8.22, -7.12, 20.42], [6.9, -4.86, 20.42], [5.57, -2.59, 20.28], [12.5, -9.46, 20.39], [11.12, -7.08, 20.3], [9.69, -4.71, 20.25], [8.29, -2.31, 20.24], [7.96, -3.87, 18.14], [10.02, -4.31, 18.15], [10.36, -2.06, 18.19], [1.72, -2.54, 18.2], [9.64, -6.42, 18.14], [11.72, -6.84, 18.18], [1.25, -4.62, 18.24], [3.47, -5.07, 18.18], [3.83, -2.99, 18.15], [5.86, -3.33, 18.13], [11.35, -8.9, 18.15], [2.63, -9.38, 18.21], [3.11, -7.28, 18.24], [5.17, -7.6, 18.15], [5.55, -5.48, 18.12], [7.59, -5.95, 18.1], [2.13, -0.48, 18.2], [4.16, -0.77, 18.13], [7.23, -8.03, 18.11], [9.32, -8.57, 18.14], [6.25, -1.27, 18.12], [8.32, -1.77, 18.13], [3.32, -8.2, 1.19], [1.94, -5.87, 1.19], [11.41, -3.52, 1.14], [10.07, -1.18, 1.05], [6.07, -8.22, 1.06], [4.71, -5.86, 1.11], [3.36, -3.51, 1.14], [1.98, -1.17, 1.17], [8.74, -8.21, 0.98], [7.37, -5.88, 1.03], [6.03, -3.55, 1.01], [4.7, -1.21, 0.99], [11.45, -8.21, 1.01], [10.09, -5.86, 1.02], [8.74, -3.5, 1.0], [7.38, -1.16, 0.94], [4.7, -9.0, 3.23], [3.34, -6.65, 3.25], [1.99, -4.3, 3.23], [0.62, -1.98, 3.23], [7.41, -9.01, 3.15], [6.05, -6.66, 3.17], [4.7, -4.31, 3.18], [3.34, -1.98, 3.21], [10.1, -9.01, 3.15], [8.76, -6.67, 3.17], [7.41, -4.32, 3.18], [6.06, -1.98, 3.14], [12.78, -9.02, 3.2], [11.42, -6.68, 3.18], [10.08, -4.32, 3.18], [8.74, -1.98, 3.16], [3.34, -8.28, 5.32], [1.96, -5.87, 5.3], [11.46, -3.54, 5.37], [10.1, -1.23, 5.35], [6.06, -8.23, 5.31], [4.71, -5.88, 5.32], [3.34, -3.55, 5.36], [1.99, -1.22, 5.37], [8.77, -8.25, 5.26], [7.4, -5.91, 5.28], [6.05, -3.56, 5.28], [4.7, -1.21, 5.27], [11.47, -8.23, 5.33], [10.14, -5.87, 5.33], [8.79, -3.54, 5.34], [7.44, -1.2, 5.28], [4.75, -9.04, 7.45], [3.36, -6.71, 7.37], [2.05, -4.34, 7.51], [0.67, -2.04, 7.59], [7.4, -9.03, 7.35], [6.04, -6.66, 7.42], [4.72, -4.34, 7.44], [3.35, -1.99, 7.5], [10.15, -9.03, 7.42], [8.83, -6.7, 7.33], [7.45, -4.34, 7.35], [6.08, -1.97, 7.31], [12.78, -9.11, 7.46], [11.49, -6.7, 7.49], [10.14, -4.36, 7.52], [8.78, -2.02, 7.52], [3.29, -8.45, 9.46], [2.14, -5.94, 9.52], [11.64, -3.68, 9.66], [10.17, -1.49, 9.82], [6.16, -8.15, 9.63], [5.18, -5.57, 10.04], [3.47, -3.49, 9.75], [2.08, -1.14, 9.75], [8.76, -8.25, 9.36], [7.58, -5.92, 9.32], [6.15, -3.44, 9.32], [4.78, -1.17, 9.41], [11.5, -8.37, 9.78], [10.14, -6.0, 9.73], [8.64, -3.62, 9.72], [7.35, -1.21, 9.53], [1.68, -2.54, 11.9], [3.73, -2.99, 11.88], [4.07, -0.74, 11.82], [6.24, -1.21, 11.83], [3.32, -5.12, 11.96], [5.46, -5.5, 11.99], [5.77, -3.26, 11.84], [7.99, -3.76, 11.84], [8.34, -1.7, 11.86], [10.38, -2.02, 11.9], [5.02, -7.65, 11.93], [7.14, -8.06, 11.81], [7.58, -5.92, 11.81], [9.69, -6.3, 11.85], [10.07, -4.22, 11.86], [1.29, -4.6, 11.9], [9.35, -8.52, 11.79], [11.39, -8.83, 11.88], [11.78, -6.72, 11.87], [3.02, -7.19, 12.01], [2.62, -9.28, 11.86], [2.02, -0.44, 11.89], [3.76, -2.94, 13.97], [5.86, -3.36, 13.93], [6.22, -1.23, 13.94], [8.31, -1.66, 13.95], [5.49, -5.48, 13.96], [7.58, -5.93, 13.92], [7.95, -3.82, 13.93], [10.03, -4.22, 13.96], [10.4, -2.05, 13.98], [1.67, -2.52, 13.98], [7.21, -8.04, 13.93], [9.29, -8.47, 13.91], [9.67, -6.37, 13.94], [11.75, -6.76, 13.98], [1.29, -4.61, 14.01], [3.38, -5.07, 14.01], [11.38, -8.88, 13.96], [2.65, -9.33, 13.98], [3.0, -7.23, 14.03], [5.11, -7.64, 13.98], [2.03, -0.43, 13.98], [4.13, -0.81, 13.93], [5.87, -3.34, 16.03], [7.95, -3.82, 16.04], [8.32, -1.71, 16.05], [10.41, -2.11, 16.09], [7.6, -5.94, 16.02], [9.67, -6.37, 16.05], [10.04, -4.24, 16.07], [1.32, -4.66, 16.12], [1.68, -2.54, 16.09], [3.77, -2.95, 16.07], [9.3, -8.53, 16.03], [11.39, -8.92, 16.07], [11.76, -6.77, 16.1], [3.03, -7.21, 16.14], [3.39, -5.11, 16.11], [5.49, -5.5, 16.06], [2.66, -9.33, 16.1], [2.05, -0.4, 16.1], [5.12, -7.64, 16.07], [7.22, -8.06, 16.04], [4.14, -0.79, 16.05], [6.23, -1.25, 16.04], [4.09, -6.78, 9.18]]}, "run_times": ["search for forms and paths on the learned potential PET-MAD, 17 runs (96 to 185 atoms): 2 to 3,181 s each on 8 vCPUs (AMD EPYC, Intel Xeon).", "search for forms and paths on the learned potential PET-MAD (185 atoms): 9,774 s on 16 vCPUs (AMD EPYC).", "r²SCAN relaxations of forms, paths and saddles in the DFT code, 48 runs (184 to 185 atoms): 297 to 7,330 s each on 16 vCPUs (AMD EPYC, AMD EPYC 9755, Intel Xeon, Intel Xeon 6975P-C, Intel Xeon Platinum 8375C).", "r²SCAN single point, with a search for lower electronic states, in the DFT code, 15 runs (184 to 185 atoms): 49 to 98 s each on one H100.", "PBEsol stresses of the perfect crystal, for its lattice, in the DFT code (2 atoms): 13 s on 16 vCPUs (AMD EPYC).", "PBEsol single point, with a search for lower electronic states, in the DFT code, 5 runs (184 to 185 atoms): 30 to 33 s each on one H100.", "RPBE stresses of the perfect crystal, for its lattice, in the DFT code (2 atoms): 13 s on 16 vCPUs (AMD EPYC).", "RPBE single point, with a search for lower electronic states, in the DFT code, 5 runs (184 to 185 atoms): 31 to 37 s each on one H100.", "r²SCAN single point, with a search for lower electronic states, in the DFT code (184 atoms): 46 s on one H200.", "PBEsol single point, with a search for lower electronic states, in the DFT code (184 atoms): 31 s on one H200.", "RPBE single point, with a search for lower electronic states, in the DFT code (184 atoms): 31 s on one H200.", "r²SCAN relaxations of forms, paths and saddles in the DFT code, 3 runs (96 to 97 atoms): 248 to 505 s each on 8 vCPUs (AMD EPYC, Intel Xeon).", "r²SCAN single point, with a search for lower electronic states, in the DFT code, 4 runs (96 to 97 atoms): 584 to 2,350 s each on 8 vCPUs (AMD EPYC, Intel Xeon).", "PBEsol single point, with a search for lower electronic states, in the DFT code, 4 runs (96 to 97 atoms): 355 to 608 s each on 8 vCPUs (AMD EPYC).", "RPBE single point, with a search for lower electronic states, in the DFT code, 4 runs (96 to 97 atoms): 338 to 861 s each on 8 vCPUs (AMD EPYC, Intel Xeon)."]}